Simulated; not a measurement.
{"formula": "Hf2VCr3", "space_group": "R-3m", "property": "magnetic ground state among collinear orders", "method": {"name": "r²SCAN", "program": "dft", "known_error": "On metals of V to Ni other than oxides and halides in our tests, it told rightly whether a magnet has a net moment or is an antiferromagnet in 82 of 96, made strong magnets' net moments 14% too large on average, and gave moments to 13 of 22 that have no magnetic order. Its competing phases and elements may have used any of our builds. Put on one zero, their energies agreed within 0.13 meV per atom in nine of ten, but about one magnetic run in fifty ended in another state."}, "notes": ["The moments are spins alone, and a site's is that within a sphere whose radius is about 0.4 of its atom's shortest bond.", "The values with spin–orbit coupling rest on a further run, with no atom moved and the spins started along c. All the others leave it out.", "The polarisation is averaged over about 0.1 eV, and is negative since it favours the spin of the negative moments.", "Moments that are too large can reverse the polarisation's sign, as they do in iron.", "r²SCAN puts the magnetic metals Cr, Fe and Co too low in energy beside many of their compounds, so one that has been made can seem unstable, most of all where that element is among its competing phases.", "r²SCAN can give a metal moments that are too large, or that the real one lacks, and can choose the wrong order."], "caution": "Some of these results are doubtful; see the notes after them.", "structure": {"cell": {"a": 5.082, "c": 12.503}, "sites": [["Hf", "6c", 0, 0, 0.3754], ["V", "3a", 0, 0, 0], ["Cr", "9d", 0.5, 0, 0.5]], "relaxed_in": "r²SCAN", "starting_structure": "a calculated one from the Alexandria database"}, "values": {"magnetic_order": "ferrimagnetic", "kind_of_order_is_decided_in_this_method": true, "net_moment_μB_per_formula_unit": 0.0, "site_moments_μB": {"Hf": 0.08, "V": 0.7, "Cr": [1.84, -1.46]}, "spin_polarisation_at_fermi_level_percent": -1, "with_spin_orbit": {"sizes_of_spin_moments_μB": {"V": 0.68, "Cr": {"from": 1.46, "to": 1.83}}}, "without_it_on_the_same_k_points": {"sizes_of_spin_moments_μB": {"V": 0.68, "Cr": {"from": 1.48, "to": 1.84}}}, "list_of_orders": [{"order": "the ground state's order (spins opposed in 2/3 of the Cr–Cr pairs at 2.54 Å, 2/3 of the Cr–V pairs at 2.55 Å and 2/3 of the Cr–Cr pairs at 4.40 Å)", "energy_meV_per_magnetic_atom": -26}, {"order": "spins opposed in 2/3 of the Cr–Cr pairs at 2.54 Å, 2/3 of the Cr–V pairs at 2.55 Å and 1/3 of the Cr–Cr pairs at 4.40 Å (0.4 μB on V)", "energy_meV_per_magnetic_atom": -14.1}, {"order": "spins opposed in 2/3 of the Cr–Cr pairs at 2.54 Å and 2/3 at 4.40 Å (no moment on V and 0.9 to 1.5 μB on Cr)", "energy_meV_per_magnetic_atom": -7.8}, {"order": "no moments", "energy_meV_per_magnetic_atom": 0}]}, "ground_state": {"method": "r²SCAN", "program": "dft", "energy_above_hull_meV_per_atom": 55}, "notes_on_the_results": {"notes": ["By their coarse meshes of k-points, the list's energies can be several meV off.", "Spins are opposed in 2/3 of the Cr–Cr pairs at 2.54 Å and in 2/3 of the Cr–V pairs at 2.55 Å.", "This is the lowest state found from 22 collinear starts. The list's distances and energies, per V or Cr atom, are from rougher runs with fewer k-points, on one structure close to the final one. With the two compared states relaxed and with the full k-points, this state lies 12.2 meV per V or Cr atom below the state without moments.", "In its magnetic order, a distortion strains the crystal by up to 2.4%, which is averaged out in the structure that is given."]}}